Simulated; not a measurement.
{"formula": "Co2CrGa", "space_group": "Fm-3m", "property": "surface energy and work function", "of": {"face": "(1 0 0)", "terminations": ["2 Co, with CrGa at 1.42 Å beneath it as cut", "CrGa, with 2 Co at 1.42 Å beneath it as cut"]}, "method": {"name": "r²SCAN on a slab", "program": "dft", "known_error": "In our r²SCAN tests on four faces of Fe and Ni, work functions were 0.25 to 1.0 eV too low, and Fe's mean surface energy matched measurement; other magnets' are untested."}, "notes": ["Those differ slightly, which adds to the error of any difference between the runs, and can by itself fail a check.", "The surface stress is rough: in our test on one face of a metal, it went from 0.8 to 1.9 N/m with the mesh and the thickness.", "The moments are sizes, for each element's outermost atoms, however deep those lie. Each is within a sphere whose radius is about 0.4 of its atom's shortest bond, so a change in that bond at the face changes the value by that alone.", "The cut breaks 24.9 Co–Cr (2.46 Å), 24.9 Co–Ga (2.46 Å), 12.4 Co–Co (2.84 Å) and 12.4 Cr–Ga (2.84 Å) bonds per nm², for the two new faces together.", "The slab's two sides differ, so its energy and stress are their means, and any pair of numbers is in the order of the terminations.", "The slab is bare and stoichiometric. A learned potential (PET-OMat) chose its cut and starting positions, from which r²SCAN relaxed it, with its middle held. A reconstruction may have been missed, and no other thickness was tried.", "The remaining notes are on the crystal's structure and ground state.", "r²SCAN puts the magnetic metals Cr, Fe and Co too low in energy beside many of their compounds, so one that has been made can seem unstable, most of all where that element is among its competing phases.", "r²SCAN can give a metal moments that are too large, or that the real one lacks, and can choose the wrong order."], "caution": "Some of these results are doubtful; see the notes after them.", "values": {"mean_surface_energy_J_per_m2": 2.53, "work_function_eV": [4.27, 3.96], "mean_tensile_surface_stress_averaged_over_directions_N_per_m": 1.7, "outer_atoms_move_out_from_slab_middle_A": [{"Co": -0.05}, {"Cr": 0.07, "Ga": -0.05}], "moment_within_spheres_of_topmost_atoms_μB": [{"Co": 1.51, "Cr": 1.66}, {"Co": 0.9, "Cr": 3.1}], "their_moment_within_spheres_in_the_crystal_μB": [{"Co": 0.85, "Cr": 1.65}, {"Co": 0.85, "Cr": 1.65}]}, "structure": {"cell": {"a": 5.674}, "sites": [["Co", "8c", 0.25, 0.25, 0.25], ["Cr", "4a", 0, 0, 0], ["Ga", "4b", 0.5, 0.5, 0.5]], "relaxed_in": "r²SCAN", "starting_structure": "a measured one from the Crystallography Open Database", "slab": {"atoms": 16, "thickness_A": 11.3, "surface_cell": {"a": 4.01, "b": 4.01, "gamma": 90.0}}}, "ground_state": {"method": "r²SCAN", "program": "dft", "energy_above_hull_meV_per_atom": 35, "magnetic_order": "ferromagnetic"}, "notes_on_the_results": {"notes": ["The slab was started in the crystal's magnetic order, and no other was tried, but the spins of some Cr atoms near a face turned over.", "The remaining notes are on the crystal's structure and ground state.", "Its volume ends 7% smaller than in the measured structure from which it began, which is beyond the usual error."]}, "run_times": {"this_property": ["The learned potential PET-OMat, first guess at the structure, which DFT may not use (4 atoms): 9 s on 4 vCPUs (AMD EPYC).", "The learned potential PET-OMat, screening and relaxations of candidate slabs, 3 runs (at most 96 atoms): from 26 s (1 face) to 44 s (7 faces) on 16 vCPUs, summing to 97 s.", "r²SCAN relaxation in a fixed cell (24 atoms, 63 k-points, spin-polarised, cell with vacuum, 6 steps): 69 s on 16 vCPUs (AMD EPYC).", "r²SCAN single point, 4 runs (spin-polarised): from 50 s (4 atoms, 4,508 k-points) to 8.8 min (24 atoms, 140 k-points, cell with vacuum) on 4 vCPUs (Intel Xeon), summing to 13 min.", "r²SCAN single point, 5 runs (spin-polarised): from 30 s (16 atoms, 196 k-points, cell with vacuum) to 2.6 min (32 atoms, 112 k-points, cell with vacuum) on 16 vCPUs, summing to 6.5 min.", "r²SCAN relaxation in a fixed cell, with its SCF unconverged (16 atoms, 81 k-points, spin-polarised, cell with vacuum, 2 steps): 4.7 min on 16 vCPUs (Intel Xeon).", "r²SCAN relaxation in a fixed cell, 3 runs (spin-polarised, cell with vacuum): from 4.1 min (16 atoms, 81 k-points, 5 steps) to 20 min (32 atoms, 54 k-points, 6 steps) on 16 vCPUs, summing to 35 min.", "r²SCAN relaxation in a fixed cell (32 atoms, 54 k-points, spin-polarised, cell with vacuum, 7 steps): 2.1 min on 16 vCPUs (AMD EPYC).", "Together these used 15 vCPU-hours.", "These runs were for 5 cuts of its faces together."]}}